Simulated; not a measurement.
{"material": "amorphous Si₀.₉B₀.₁O₁.₉₅ on monolayer WSe₂", "family": "amorphous insulators on monolayer channels", "design": {"channel": "WSe2", "host": "Si", "guest": "B", "share": 0.1, "nitrogen": 0}, "what": "one cell of amorphous Si₀.₉B₀.₁O₁.₉₅", "formula": "B4O78Si36", "method": "Quenched from the melt with the learned potential PET-MAD, which also gave the vibrations, and relaxed with its cell in r²SCAN (our DFT code). The gap with vibrations is from one snapshot, so its difference from the gap at rest is noisy. A gap is at Γ. It passes over one filled level for every 20 anions, and up to as many empty ones that are spread over fewer than ten atoms. The optical permittivity is from r²SCAN in VASP.", "check_against_measurements": {"summary": "This method failed its check, against 20 barriers for holes by photoemission on MoS₂ and WS₂ of one or more layers. A change of insulator was 1.31 eV off (root mean square), where 0.5 was allowed and predicting no change gives 1.28. The values were 1.0 eV off, and the worst, one each of TiO₂ and ZnO, 2.5 eV. Three changes of channel on silica were 0.95 eV off, against 0.57. Six conduction edges by internal photoemission were from 0.4 eV too low to 1.4 eV too high. These figures are from before hydrogen was tethered to the anions in the melt. The channel's gap, which the barrier for electrons subtracts, is unchecked, as are the density, the permittivity and the bonds.", "properties": {}}, "caveats": ["By our own rule, a cell is partly crystallised if its cations' strongest Bragg peak is over half a perfect crystal's. Glassy ones have 0.15 to 0.4 of it, and some lie between.", "The hybrid's gaps of these glasses can miss those of real films by about 2 eV either way. Silica's is 9.9 eV against a measured 8.9 (Afanas'ev and Stesmans, 2000)."], "quench_ps": 13.8, "partly_crystallised": false, "density_g_cm3": 2.28, "optical_permittivity_zz": 2.165, "gap_ev": {"r2scan": 6.621, "hse06": 8.609, "dielectric_dependent_pbe0": 10.716, "dielectric_dependent_pbe0_with_vibrations": 9.446}, "cations": {"B": {"anions_around": 3.0, "median_bond_angstrom": 1.37}, "Si": {"anions_around": 4.0, "median_bond_angstrom": 1.622}}, "largest_force_left_ev_angstrom": 0.035, "structure_from_learned_potential": {"lattice_angstrom": [[11.878, 0.0, 0.0], [0.0, 11.878, 0.0], [0.0, 0.0, 11.878]], "sites_fractional": [["O", 0.5935, 0.2935, 0.5276], ["Si", 0.9821, 0.1235, 0.4917], ["Si", 0.7361, 0.833, 0.3504], ["B", 0.6758, 0.1634, 0.031], ["O", 0.2383, 0.8372, 0.7783], ["O", 0.6845, 0.9586, 0.3685], ["O", 0.815, 0.562, 0.016], ["O", 0.4627, 0.2044, 0.7854], ["O", 0.9419, 0.4377, 0.6092], ["Si", 0.7491, 0.7358, 0.5831], ["O", 0.0833, 0.5948, 0.6166], ["Si", 0.0127, 0.5325, 0.3024], ["O", 0.8525, 0.4877, 0.8062], ["O", 0.4705, 0.9458, 0.4252], ["Si", 0.1966, 0.2442, 0.1855], ["Si", 0.5825, 0.8665, 0.7383], ["O", 0.3654, 0.0081, 0.7749], ["Si", 0.064, 0.4734, 0.5579], ["O", 0.9783, 0.7332, 0.089], ["Si", 0.1337, 0.1649, 0.9613], ["O", 0.0591, 0.7788, 0.4671], ["O", 0.0599, 0.5056, 0.4266], ["O", 0.3452, 0.3435, 0.6971], ["O", 0.5686, 0.8427, 0.0714], ["O", 0.0713, 0.1377, 0.5987], ["O", 0.5848, 0.5594, 0.3538], ["Si", 0.3801, 0.0163, 0.5011], ["O", 0.2503, 0.6452, 0.372], ["Si", 0.312, 0.6387, 0.4923], ["O", 0.1809, 0.2591, 0.0497], ["O", 0.6856, 0.6003, 0.1894], ["O", 0.5905, 0.808, 0.8597], ["Si", 0.4105, 0.3702, 0.2255], ["O", 0.0073, 0.5776, 0.9293], ["O", 0.4582, 0.8276, 0.6898], ["O", 0.6528, 0.0504, 0.0276], ["O", 0.7275, 0.4502, 0.629], ["O", 0.9298, 0.4245, 0.2821], ["Si", 0.4689, 0.0832, 0.7266], ["Si", 0.0568, 0.1203, 0.7359], ["O", 0.0466, 0.8035, 0.8959], ["O", 0.5428, 0.0088, 0.2142], ["O", 0.0714, 0.9909, 0.7739], ["Si", 0.4977, 0.2672, 0.4345], ["Si", 0.2452, 0.0369, 0.3018], ["O", 0.5022, 0.3436, 0.3213], ["B", 0.4477, 0.3096, 0.7401], ["Si", 0.5483, 0.5975, 0.4803], ["Si", 0.1029, 0.8595, 0.7865], ["O", 0.5892, 0.2347, 0.0606], ["O", 0.1853, 0.6661, 0.9932], ["O", 0.662, 0.4206, 0.0468], ["O", 0.3002, 0.9365, 0.5784], ["Si", 0.5427, 0.751, 0.9727], ["O", 0.9812, 0.2223, 0.3955], ["O", 0.9191, 0.2373, 0.1752], ["Si", 0.9371, 0.7593, 0.2162], ["Si", 0.0656, 0.8891, 0.3876], ["O", 0.5406, 0.1448, 0.3876], ["O", 0.4767, 0.3923, 0.1088], ["O", 0.2112, 0.057, 0.9926], ["O", 0.3101, 0.0913, 0.4096], ["Si", 0.8997, 0.4947, 0.9339], ["Si", 0.1079, 0.7239, 0.582], ["O", 0.798, 0.7978, 0.4699], ["Si", 0.2531, 0.5861, 0.2503], ["Si", 0.306, 0.9853, 0.0598], ["O", 0.8175, 0.8215, 0.2406], ["O", 0.3707, 0.3011, 0.486], ["O", 0.4396, 0.6778, 0.4777], ["O", 0.926, 0.3694, 0.9847], ["O", 0.3272, 0.2625, 0.2139], ["O", 0.6449, 0.6631, 0.5438], ["O", 0.4098, 0.7181, 0.9675], ["O", 0.6949, 0.8288, 0.6689], ["Si", 0.3378, 0.8936, 0.7044], ["Si", 0.841, 0.5091, 0.6724], ["O", 0.1371, 0.189, 0.8246], ["O", 0.245, 0.7239, 0.5745], ["O", 0.3194, 0.0038, 0.1944], ["O", 0.3309, 0.4754, 0.2555], ["O", 0.5812, 0.0045, 0.7441], ["Si", 0.6886, 0.5539, 0.0626], ["O", 0.4458, 0.0976, 0.5909], ["Si", 0.2989, 0.3807, 0.5733], ["B", 0.577, 0.3487, 0.0716], ["O", 0.3094, 0.5126, 0.5413], ["Si", 0.822, 0.1767, 0.674], ["O", 0.5392, 0.3784, 0.7358], ["Si", 0.5611, 0.0159, 0.348], ["O", 1.0, 0.1559, 0.9898], ["O", 0.1575, 0.1249, 0.2438], ["O", 0.8365, 0.6446, 0.6403], ["O", 0.9997, 0.9995, 0.4379], ["Si", 0.9823, 0.2978, 0.2795], ["O", 0.7816, 0.2001, 0.007], ["O", 0.7107, 0.2282, 0.709], ["Si", 0.2958, 0.7277, 0.0414], ["O", 0.313, 0.6727, 0.1646], ["O", 0.9258, 0.1593, 0.7585], ["O", 0.0508, 0.7998, 0.6772], ["O", 0.1125, 0.3285, 0.2493], ["Si", 0.0527, 0.6954, 0.9799], ["O", 0.4333, 0.0074, 0.0159], ["O", 0.1589, 0.3749, 0.5778], ["B", 0.6353, 0.6358, 0.2853], ["O", 0.6071, 0.6334, 0.9898], ["O", 0.6352, 0.7457, 0.3213], ["Si", 0.6049, 0.3959, 0.6174], ["O", 0.1924, 0.9266, 0.3597], ["O", 0.5252, 0.4879, 0.5536], ["O", 0.9346, 0.6428, 0.2885], ["Si", 0.5502, 0.9784, 0.0827], ["O", 0.1222, 0.5562, 0.2213], ["O", 0.857, 0.1327, 0.5508], ["Si", 0.9057, 0.2437, 0.0379], ["O", 0.2638, 0.8584, 0.0465], ["O", 0.0234, 0.8513, 0.2652]]}, "structure_after_r2scan": {"lattice_angstrom": [[12.075, 0.393, 0.146], [0.393, 11.858, 0.322], [0.146, 0.322, 11.733]], "sites_fractional": [["O", 0.593, 0.2874, 0.5285], ["Si", 0.9808, 0.13, 0.4871], ["Si", 0.7353, 0.8333, 0.3377], ["B", 0.6781, 0.163, 0.0384], ["O", 0.2351, 0.8285, 0.7771], ["O", 0.6843, 0.9616, 0.3501], ["O", 0.8124, 0.5684, 0.0094], ["O", 0.4598, 0.1891, 0.7864], ["O", 0.9441, 0.4323, 0.6079], ["Si", 0.7403, 0.7325, 0.5749], ["O", 0.0744, 0.5929, 0.6139], ["Si", 0.0188, 0.5393, 0.3049], ["O", 0.863, 0.4951, 0.8046], ["O", 0.4815, 0.9405, 0.4299], ["Si", 0.2021, 0.2542, 0.1688], ["Si", 0.5803, 0.8528, 0.7421], ["O", 0.3544, 0.999, 0.7774], ["Si", 0.0654, 0.4703, 0.5614], ["O", 0.9885, 0.7304, 0.0935], ["Si", 0.1284, 0.1724, 0.9568], ["O", 0.0538, 0.783, 0.4649], ["O", 0.069, 0.496, 0.426], ["O", 0.3464, 0.3418, 0.706], ["O", 0.5603, 0.8485, 0.0687], ["O", 0.0643, 0.1364, 0.5955], ["O", 0.5933, 0.5611, 0.3615], ["Si", 0.3831, 0.0092, 0.4998], ["O", 0.2472, 0.6501, 0.3719], ["Si", 0.3097, 0.6349, 0.4918], ["O", 0.1782, 0.2684, 0.0319], ["O", 0.7171, 0.5925, 0.2083], ["O", 0.6007, 0.7861, 0.8633], ["Si", 0.4101, 0.3756, 0.2193], ["O", 0.0126, 0.5716, 0.9393], ["O", 0.4581, 0.8171, 0.7015], ["O", 0.6473, 0.0542, 0.0277], ["O", 0.7294, 0.4477, 0.6373], ["O", 0.9361, 0.4408, 0.2784], ["Si", 0.4572, 0.0711, 0.729], ["Si", 0.049, 0.1205, 0.7348], ["O", 0.0421, 0.7976, 0.8934], ["O", 0.5268, 0.0164, 0.2114], ["O", 0.0688, 0.9901, 0.7767], ["Si", 0.4987, 0.2659, 0.4385], ["Si", 0.2471, 0.0318, 0.2954], ["O", 0.496, 0.3429, 0.3198], ["B", 0.4477, 0.3004, 0.7462], ["Si", 0.5491, 0.5928, 0.4893], ["Si", 0.1011, 0.8559, 0.7841], ["O", 0.5954, 0.2421, 0.067], ["O", 0.1921, 0.6638, 0.9873], ["O", 0.679, 0.4177, 0.0768], ["O", 0.3047, 0.9285, 0.5778], ["Si", 0.5424, 0.7478, 0.9828], ["O", 0.9911, 0.2336, 0.393], ["O", 0.9157, 0.2488, 0.1827], ["Si", 0.9434, 0.7679, 0.217], ["Si", 0.0585, 0.8964, 0.3837], ["O", 0.5396, 0.1428, 0.3898], ["O", 0.4857, 0.4067, 0.1078], ["O", 0.2096, 0.0642, 0.9894], ["O", 0.315, 0.0808, 0.398], ["Si", 0.9034, 0.4988, 0.9339], ["Si", 0.1031, 0.722, 0.5809], ["O", 0.7919, 0.7945, 0.4601], ["Si", 0.2511, 0.5944, 0.2503], ["Si", 0.3039, 0.9828, 0.0509], ["O", 0.8196, 0.8276, 0.2282], ["O", 0.3719, 0.2944, 0.4929], ["O", 0.4345, 0.6704, 0.479], ["O", 0.9198, 0.3686, 0.9845], ["O", 0.3291, 0.2761, 0.1929], ["O", 0.6352, 0.6685, 0.5441], ["O", 0.4144, 0.7179, 0.9653], ["O", 0.6898, 0.8245, 0.6634], ["Si", 0.3362, 0.8857, 0.7086], ["Si", 0.84, 0.5051, 0.6697], ["O", 0.1217, 0.1922, 0.8167], ["O", 0.2377, 0.7161, 0.5758], ["O", 0.3123, 0.977, 0.1891], ["O", 0.3297, 0.4807, 0.2547], ["O", 0.5701, 0.9902, 0.7509], ["Si", 0.7005, 0.5514, 0.0824], ["O", 0.4375, 0.088, 0.5911], ["Si", 0.3001, 0.376, 0.5799], ["B", 0.5881, 0.3558, 0.0832], ["O", 0.3104, 0.506, 0.5387], ["Si", 0.8206, 0.1905, 0.6673], ["O", 0.537, 0.3634, 0.7456], ["Si", 0.5585, 0.0174, 0.3438], ["O", 0.001, 0.1584, 0.9992], ["O", 0.1722, 0.1332, 0.2312], ["O", 0.832, 0.6391, 0.6283], ["O", 0.989, 0.0068, 0.4349], ["Si", 0.9861, 0.3105, 0.2731], ["O", 0.786, 0.1897, 0.0209], ["O", 0.7091, 0.2499, 0.6983], ["Si", 0.2952, 0.7294, 0.0312], ["O", 0.3068, 0.6839, 0.1624], ["O", 0.916, 0.1616, 0.7569], ["O", 0.0507, 0.8026, 0.6758], ["O", 0.1118, 0.3359, 0.2316], ["Si", 0.0578, 0.6882, 0.9815], ["O", 0.4276, 0.0176, 0.0104], ["O", 0.1634, 0.3719, 0.5896], ["B", 0.6498, 0.6341, 0.2931], ["O", 0.6002, 0.6296, 0.0287], ["O", 0.641, 0.7473, 0.3138], ["Si", 0.6173, 0.3753, 0.6303], ["O", 0.1822, 0.9344, 0.363], ["O", 0.5365, 0.4812, 0.5669], ["O", 0.9433, 0.6561, 0.3033], ["Si", 0.5425, 0.9854, 0.0794], ["O", 0.1252, 0.5661, 0.2207], ["O", 0.8547, 0.1498, 0.5441], ["Si", 0.9013, 0.2442, 0.0453], ["O", 0.2632, 0.8624, 0.0211], ["O", 0.0194, 0.8636, 0.2605]]}, "run_times": ["r²SCAN and HSE06 on the channel in our DFT code, 2 runs (3 to 12 atoms): 24 to 45 s each on 16 vCPUs (AMD EPYC, Intel Xeon).", "melt, quench and vibrations of the glass with PET-MAD, 6 runs (118 atoms): 2,269 to 2,342 s each on 4 vCPUs (AMD EPYC).", "r²SCAN relaxation of the glass in our DFT code, 6 runs (118 atoms): 123 to 298 s each on 16 vCPUs (AMD EPYC).", "levels of the glass in our DFT code, once with HSE06 and twice with dielectric-dependent PBE0, 6 runs (118 atoms): 240 to 403 s each on 16 vCPUs (AMD EPYC, Intel Xeon).", "melt and quench of the film with PET-MAD, 16 runs (142 atoms): 2,464 to 4,456 s each on 4 vCPUs (AMD EPYC).", "relaxation of the sheet on the film with PET-MAD and D3, 16 runs (178 atoms): 464 to 859 s each on 4 vCPUs (AMD EPYC).", "r²SCAN+rVV10 relaxation of the stack in our DFT code, 16 runs (178 atoms): 74 to 267 s each on 16 vCPUs (AMD EPYC, Intel Xeon)."]}